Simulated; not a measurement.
{"formula": "VWRhPt", "space_group": "Pmmm", "property": "plasma frequency and Fermi velocity", "method": {"name": "r²SCAN", "program": "The DFT code and BoltzTraP2 26.3.1", "known_error": "In our tests on 28 metals, its plasma frequencies missed the measured ones by 13% in the median and were mostly too high, most of all in the magnets Fe and FeSn, at 1.7 and 2.6 times the measured."}, "notes": ["BoltzTraP2 interpolated the bands from 559 irreducible k-points. The sums over the Fermi surface are at 300 K, without spin–orbit coupling. The plasma frequency is Drude's, unscreened. All electrons are taken to have one mean free path λ, which isn't calculated. Correlations that make electrons heavier are left out."], "structure": {"cell": {"a": 3.798, "b": 3.85, "c": 3.91}, "sites": [["V", "1a", 0, 0, 0], ["W", "1f", 0.5, 0.5, 0], ["Rh", "1g", 0, 0.5, 0.5], ["Pt", "1d", 0.5, 0, 0.5]], "relaxed_in": "r²SCAN", "starting_structure": "a calculated one from the Alexandria database"}, "values": {"plasma_frequency_eV": 6.15, "rms_fermi_velocity_1e5_m_per_s": 6.5, "resistivity_times_mean_free_path_1e-16_ohm_m2": 8.87, "lowest_plasma_frequency_eV": 6.13, "highest_plasma_frequency_eV": 6.18, "resistivity_times_mean_free_path_along_best_axis_1e-16_ohm_m2": 8.53, "resistivity_times_mean_free_path_along_worst_axis_1e-16_ohm_m2": 9.39}, "ground_state": {"method": "r²SCAN", "program": "dft", "energy_above_hull_meV_per_atom": 66, "magnetic_order": "none"}, "notes_on_the_results": {"notes": ["The plasma frequency is 6.18 eV along a, 6.13 along b and 6.13 along c, with a root mean square of 6.15. On their own k-mesh, these sums have 0.49 states per eV and atom at the Fermi level.", "The resistivity times λ is 8.53 × 10⁻¹⁶ Ω m² along a, 8.75 along b and 9.39 along c, with a harmonic mean of 8.87."]}, "run_times": {"this_property": ["r²SCAN single point with band energies, 3 runs (4 atoms, 700 k-points): from 9 s (bands at 221 k-points) to 13 s (bands at 320 k-points) on 4 vCPUs (AMD EPYC), summing to 32 s.", "BoltzTraP2, band interpolation and Boltzmann transport, 2 runs (4 atoms, 6 bands): 9 s (221 irreducible k-points) and 11 s (559 irreducible k-points) on 4 vCPUs (AMD EPYC).", "Together these used 3.5 vCPU-minutes."]}}